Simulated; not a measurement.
{"formula": "Ru3IrO8", "space_group": "Immm", "property": "dilute substitutional solute", "of": {"solute": "Sn"}, "method": {"name": "r²SCAN supercell, relaxed in a fixed cell and corrected for its strain", "program": "dft", "known_error": "In pure non-magnetic metals, plain r²SCAN missed 22 measured heats of solution by 0.13 eV on average and up to 0.5, 32 changes of volume by 0.6 Å³ and up to 3.8, with transition metals' the worst, and 18 bindings with a vacancy by 0.07 eV and up to 0.2, and all three heats at saturation were 0.3 to 0.7 eV too high; no compound was checked; no magnet was checked in this functional."}, "notes": ["No site between the atoms was calculated. Each relaxation kept its starting symmetry, so a lower form with less would have been missed. Zero-point motion and the entropy of vibrations are left out.", "An element's sites are numbered in the order in which the structure lists them.", "The values leave out spin–orbit coupling.", "The remaining notes are on the crystal's structure and ground state.", "Without a U, r²SCAN can turn an insulating oxide or halide with moments into a metal.", "The magnetic orders were compared without spin–orbit coupling, which is strong on Ru, and can change which is lowest.", "r²SCAN can give a metal moments that are too large, or that the real one lacks, and can choose the wrong order."], "values": {"replaces": "Ru", "site": ["Ru", "4f", 0.2507, 0.5, 0], "heat_of_solution_from_its_element_eV": -2.74, "chemical_potential_of_the_replaced_atom_for_that_heat_from_its_element_eV": -1.38, "heat_of_solution_at_saturation_eV": 0.67, "change_of_volume_Å3_per_solute_atom": 5.8}, "structure": {"cell": {"a": 6.259, "b": 6.347, "c": 6.341}, "sites": [["Ru", "2a", 0, 0, 0], ["Ru", "4f", 0.2507, 0.5, 0], ["Ir", "2b", 0, 0.5, 0.5], ["O", "4i", 0, 0, 0.3058], ["O", "4j", 0.5, 0, 0.3061], ["O", "8n", 0.2496, 0.1941, 0]], "relaxed_in": "r²SCAN", "starting_structure": "an ordered model of a disordered alloy, made by putting other elements into a structure from the Materials Project or the Crystallography Open Database and relaxing it with the learned potential PET-OMat"}, "ground_state": {"method": "r²SCAN", "program": "dft", "energy_above_hull_meV_per_atom": 0, "magnetic_order": "ferrimagnetic"}, "notes_on_the_results": {"notes": ["One atom of Sn took the place of one of Ru or Ir or O in a ferrimagnetic supercell of 96 atoms that repeats every 10.9 Å, and the atoms were relaxed in the fixed cell. Each of six unlike sites was calculated.", "Its heat of solution on Ru2 is −2.74 eV, counted from grey Sn (space group Fd-3m), so dissolving it gives off heat. That is for the growth of the host that favours the solute most, with a chemical potential, counted from the element at 0 K, of −1.38 eV for Ru, in equilibrium with O₂ gas at 1000 K and 1 bar and solid Ru₂IrO₆ from our own calculations. It would be −2.73 eV on Ir, −2.60 eV on Ru1, 4.39 eV on O3, 6.64 eV on O2 and 6.72 eV on O1, in the growth that favours each. So those differences aren't site preferences. In a growth in which the host is poorest in Ru, the Sn prefers the site of Ru2 to that of Ir by 0.01 eV. In a growth in which the host is poorest in Ir, the Sn prefers the site of Ru2 to that of Ir by 0.01 eV. In a growth in which the host is poorest in O, the Sn prefers the site of Ru2 to that of Ir by 0.01 eV. At saturation the heat on Ru2 is 0.67 eV, with chemical potentials, counted from the elements at 0 K, of −2.68 eV for Sn and −0.65 eV for Ru, in equilibrium with solid Ru₂IrO₆ from our own calculations and solid SnO₂ from the Materials Project. That heat depends on how stable solid Ru₂IrO₆ really is, for which only a predicted structure was used. The higher that is, the less dissolves. r²SCAN puts grey tin about 0.1 eV too low beside the metal, which raises a heat that is counted from it.", "Relaxing moves the nearest atoms: 6 O by 0.06 Å outwards on average. By the cell's stress and the host's bulk modulus, each atom of Sn would swell the crystal by 5.8 Å³, or 55% of a mean atom's volume. For the fixed cell's strain, 0.02 eV has been taken off its energy there. The Sn has next to no moment. It changes the crystal's net moment by −1.38 μB."]}, "run_times": {"this_property": ["Choice of a supercell: 4 s on 16 vCPUs (AMD EPYC).", "r²SCAN single point (12 atoms, 1,536 k-points, spin-polarised): 89 s on 4 vCPUs (Intel Xeon 6975P-C).", "r²SCAN single point, 4 runs (spin-polarised): from 26 s (12 atoms, 1,536 k-points) to 10 min (96 atoms, 192 k-points) on 16 vCPUs (AMD EPYC), summing to 17 min.", "r²SCAN single point, 4 runs (96 atoms, 192 k-points, spin-polarised): 7.3 to 8.8 min each on 32 vCPUs (AMD EPYC), summing to 31 min.", "r²SCAN relaxation in a fixed cell, 12 runs (96 atoms, 3×3×3 k-mesh, spin-polarised): from 95 s (4 steps) to 13 min (19 steps) on 16 vCPUs (AMD EPYC), summing to 55 min.", "Together these used 36 vCPU-hours.", "Its runs, timed or not, include those on the perfect crystal, but not any shared ones behind its elements' energies and its competing phases."]}}